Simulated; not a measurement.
{"formula": "CuNbS3", "space_group": "Pnma", "property": "doping limits", "method": {"name": "r²SCAN supercells of the charged native defects, at one k-point, corrected for their size, and set against HSE06's band edges", "program": "VASP 6.6.1, with our DFT code for the band edges and the permittivity, and pydefect 0.10.1 for the correction", "known_error": "Where two crystals' limits differed by 0.75 eV or more, the one with the lower value had reached the higher measured carrier density in 26 of 26 p-type pairs, mostly against three oxides, and 36 of 47 n-type ones, and in wide gaps the limits can be too hopeful by 0.7 eV or more."}, "notes": ["A limit is the Fermi level at which the first of these native defects costs nothing, and says nothing of whether a dopant dissolves or is shallow.", "The remaining notes are on the crystal's structure and ground state.", "r²SCAN puts Cu's and Ag's filled d levels too high, so such a compound's gap is typically 0.6 to 1.1 eV too narrow, and can close."], "structure": {"cell": {"a": 9.542, "b": 3.512, "c": 11.926}, "sites": [["Cu", "4c", 0.2287, 0.25, 0.2132], ["Nb", "4c", 0.3944, 0.25, 0.8657], ["S", "4c", 0.277, 0.25, 0.3988], ["S", "4c", 0.4182, 0.25, 0.0986], ["S", "4c", 0.4157, 0.25, 0.6748]], "relaxed_in": "r²SCAN", "starting_structure": "a calculated one from the Open Quantum Materials Database"}, "values": {"host_band_gap_eV": 1.01, "p_type_limit_above_valence_band_eV": -0.02, "n_type_limit_below_conduction_band_eV": -0.62, "growth_for_these_limits": "the best for each doping"}, "ground_state": {"method": "r²SCAN", "program": "our DFT code", "energy_above_hull_meV_per_atom": 0, "magnetic_order": "none"}, "notes_on_the_results": {"notes": ["The limits are from vacancies of Cu, Nb and S; interstitial Cu, Nb and S; the antisites S on Cu, S on Nb, Cu on S, Nb on S, Nb on Cu and Cu on Nb. Net charges are in brackets, with any spin. With its electrons paired, each is taken at its usual charges, or, if it has none, at growing charges of both signs, up to one that is too great for it, and beyond 4 only as far as its ions' full charges lead. Unpaired electrons are tried where one of those states has a level for them. A listed state needn't be the defect's stable one anywhere in the gap, and at a high charge may include carriers that the host traps beside it. The supercell has 60 atoms, and its images lie 9.5 Å apart. There, at one mean-value k-point, away from Γ, VASP relaxed 131 defect structures with PBEsol, and then, with r²SCAN, each defect's best at each charge that it held. A relaxation stops, often at its first step in the second functional, once it is predicted to gain under 4 meV more in the first or 8 meV in the second, and that gain is counted. One that runs out of steps may have up to 50 meV left. The size correction (after Kumagai and Oba) uses a static permittivity of 9 to 55 by axis, from our DFT code's perturbation theory with r²SCAN. That functional gives this crystal a direct gap of only 0.54 eV, so the permittivity is a rough one, from a coarse k-mesh that avoids the points of high symmetry.", "Aligned by the mean electrostatic potential, HSE06's valence-band top lies 0.43 eV below r²SCAN's, and its conduction-band bottom 0.09 eV above r²SCAN's, whose gap is 0.50 eV with the supercell's settings. The chemical potentials are bounded by the crystal's competing phases, calculated in our DFT code with r²SCAN at 0 K. Any lower form of its own formula is ignored.", "p-type limit: −0.02 eV, counted from the valence-band top into the gap, and so inside the band. Only with the Fermi level there would interstitial Nb (5+) cost nothing. By HSE06's edges that is too near the edge to tell whether p-type doping is hindered. This is in the growth that favours p-type doping most, with chemical potentials, counted from the elements at 0 K, of −0.62 eV for Cu, −3.86 eV for Nb and 0.00 eV for S, in equilibrium with elemental S and solid Cu₃NbS₄ from the Materials Project.", "In that growth, with the Fermi level at the valence-band top, the formation energies, in the order in which the donors would pin it, are 0.12 eV for interstitial Nb (5+), 0.31 eV for interstitial Nb (4+, spin 1/2), 0.29 eV for Nb on Cu (3+, spin 1/2), 0.93 eV for Nb on S (7+), 0.15 eV for interstitial Cu (+), 0.41 eV for the S vacancy (2+), 1.24 eV for Nb on S (6+, spin 1/2), 0.83 eV for Nb on Cu (4+), 0.84 eV for interstitial Nb (3+, spin 1), 0.93 eV for Cu on S (3+), 1.80 eV for Nb on S (5+, spin 1), 0.96 eV for Nb on Cu (2+, spin 1), 1.74 eV for S on Cu (3+), 1.21 eV for S on Cu (2+, spin 1/2), 2.44 eV for Nb on S (4+, spin 1/2), 1.65 eV for interstitial Nb (2+, spin 3/2), 1.04 eV for S on Cu (+), 4.23 eV for Nb on S (3+, spin 1), 1.51 eV for Nb on Cu (+, spin 1/2), 2.13 eV for S on Nb (+, spin 1), 5.08 eV for Nb on S (2+, spin 1/2), 3.01 eV for Cu on S (+) and 5.63 eV for Nb on S (+, spin 1). Where a defect costs more at a greater charge, by these energies it never takes that charge with the Fermi level in the gap. Interstitial Nb (5+) has 6 S at 2.48 to 2.66 Å.", "n-type limit: −0.62 eV, counted from the conduction-band bottom into the gap, and so inside the band. Only with the Fermi level there would the Nb vacancy (5−) cost nothing. This is in the growth that favours n-type doping most, with chemical potentials, counted from the elements at 0 K, of −0.47 eV for Cu, −3.10 eV for Nb and −0.30 eV for S, in equilibrium with solid CuNb₄S₈ from our own calculations and solid Cu₃NbS₄ from the Materials Project. The limit depends on how stable solid CuNb₄S₈ really is, for which only a predicted structure was used.", "In that growth, with the Fermi level at the conduction-band bottom, the formation energies, in the order in which the acceptors would pin it, are 3.10 eV for the Nb vacancy (5−), 0.64 eV for the Cu vacancy (−), 2.00 eV for Cu on Nb (2−, spin 1), 3.39 eV for the Nb vacancy (3−), 3.25 eV for the Nb vacancy (2−, spin 1/2), 2.18 eV for Cu on Nb (−, spin 3/2), 2.51 eV for S on Nb (−) and 3.40 eV for the Nb vacancy (−, spin 1). Where a defect costs more at a greater charge, by these energies it never takes that charge with the Fermi level in the gap. Around the Nb vacancy (5−), its 6 nearest S (at first 2.29 to 2.79 Å away) move by up to 0.7 Å outwards and 0.1 Å inwards, and its 2 nearest Cu (at first 2.79 Å away) move by under 0.05 Å on average.", "S on Nb (3+) and S on Nb (2+) are left out, since each doesn't hold that charge here, and takes electrons from the valence band or from distant atoms. The S vacancy (+), Cu on S (2+), the S vacancy (2−), the S vacancy (−), the Nb vacancy (4−), interstitial S (2−), interstitial S (−), S on Nb (3−), S on Nb (2−), Cu on S (−), Cu on Nb (4−), Cu on Nb (3−), Nb on S (−), Nb on S (3−) and Nb on S (2−) are left out, since each doesn't hold that charge here, and gives electrons to the conduction band or to distant atoms. Whether a defect holds a charge was tested only in PBEsol or r²SCAN, so a state that is left out might be held with the Fermi level between r²SCAN's band edge and HSE06's. Both limits lie beyond r²SCAN's own band edges, so such a state could pin the Fermi level sooner. A hole or an electron in a wide orbital that is made of a band's own states is taken to move with that band's edge from r²SCAN to HSE06. The formation energies above include that change, which is 0.09 eV for interstitial Nb (2+, spin 3/2), 0.85 eV for S on Cu (3+), 0.43 eV for S on Nb (+, spin 1), 0.18 eV for Cu on S (+), 0.18 eV for Nb on S (2+, spin 1/2), 0.85 eV for Nb on Cu (4+), 0.18 eV for the Nb vacancy (5−), 0.35 eV for the Nb vacancy (3−) and 0.09 eV for the Nb vacancy (2−, spin 1/2)."]}, "run_times": {"this_property": ["Our DFT code, r²SCAN single point (20 atoms, 24 k-points): 18 s on 4 vCPUs (Intel Xeon).", "Our DFT code, HSE06 single point with band energies (20 atoms, 48 k-points, bands at 3 k-points): 2.5 min on 32 vCPUs (Intel Xeon).", "Our DFT code, r²SCAN single point with band energies (20 atoms, 48 k-points, bands at 4 k-points): 21 s on 4 vCPUs (Intel Xeon).", "Our DFT code, r²SCAN DFPT permittivity and Born charges with their ground state (20 atoms, 24 k-points): 5.8 min on 16 vCPUs (Intel Xeon).", "Our DFT code, r²SCAN DFPT Γ-point phonons with their ground state (20 atoms, 24 k-points): 45 min on 16 vCPUs (Intel Xeon).", "pydefect, finite-size charge corrections, 176 runs: 2 to 5 s each on 4 vCPUs, summing to 6.5 min.", "Its runs, timed or not, include those on the perfect crystal, and any on an element, but not those behind its hull of competing phases."]}}